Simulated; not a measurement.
{"formula": "HgCr2S4", "space_group": "Fd-3m", "property": "relaxed structure and ground state", "method": {"name": "r²SCAN", "program": "VASP 6.6.1", "in_general": "The crystal is relaxed with density functional theory in VASP, a plane-wave PAW code, using r²SCAN, a meta-GGA functional, with spin. DFT starts from a learned potential's guess (PET-MAD or PET-OMat) where that lies near the starting structure, and from the starting structure too where the guess goes far. A few collinear magnetic orders are tried wherever a moment survives, and the relaxation keeps the starting symmetry unless such an order lowers it. All this is at 0 K, for perfectly ordered crystals, without zero-point energy, spin–orbit coupling, a Hubbard U or long-range dispersion forces. VASP gives the energies, forces and stresses, and our own optimiser moves the atoms and the cell, with the stress corrected for the finite cutoff."}, "values": {"volume_Å3_per_atom": 19.5, "density_g_per_cm3": 5.27, "formation_energy_eV_per_atom": -0.862, "cohesive_energy_eV_per_atom": 3.59, "band_gap_eV": 0.43, "least_direct_gap_eV": 0.51, "magnetic_order": "ferromagnetic", "net_spin_moment_μB_per_formula_unit": 6.0, "largest_atomic_spin_moment_μB": 2.79}, "structure": {"origin_choice": 2, "cell": {"a": 10.297}, "sites": [["Hg", "8a", 0.125, 0.125, 0.125], ["Cr", "16d", 0.5, 0.5, 0.5], ["S", "32e", 0.2658, 0.2658, 0.2658]], "relaxed_in": "r²SCAN", "starting_structure": "a calculated one from the Materials Project", "before_relaxation": {"space_group": "Fd-3m", "origin_choice": 2, "cell": {"a": 10.3}, "sites": [["Hg", "8a", 0.125, 0.125, 0.125], ["Cr", "16d", 0.5, 0.5, 0.5], ["S", "32e", 0.2659, 0.2659, 0.2659]]}}, "notes_on_the_results": {"notes": ["Relaxed HgCr₂S₄: space group Fd-3m, 14 atoms in the primitive cell, 19.50 Å³ per atom, 5.27 g/cm³", "Neighbours: Hg has 4 S at 2.51 Å [HgS₄ tetrahedron]. Cr has 6 S at 2.42 Å [CrS₆ octahedron, angles 82 to 98°]. S has 3 Cr at 2.42 Å and 1 Hg at 2.51 Å. The shortest Cr–Cr distance is 3.64 Å.", "Formation energy: −0.862 eV per atom, from solid Hg (space group R-3m), antiferromagnetic bcc Cr (space group Im-3m) and orthorhombic S₈ (space group Fddd).", "Magnetism: ferromagnetic, with a net moment of 6.00 μB per formula unit (μ₀M = 0.512 T). The moments within atomic spheres, whose radii are about 0.4 of each atom's shortest bond and so grow with it, are Cr 2.79, S −0.07 μB.", "This is the lowest state found from six collinear starts. On the structure relaxed from parallel spins, rougher runs with fewer k-points give the states these energies in meV per Cr, by the share of Cr–Cr pairs that are opposed: parallel, 0; 1/4 at 3.64 Å and half at 6.31 Å, +11.6; 1/3 at 3.64 Å and 2/3 at 6.31 Å, +15.7; 2/3 at 3.64 Å and 1/3 at 6.31 Å, +42. With each relaxed and with the full k-points, the best other state lies 11.0 meV per Cr higher. The gap depends on that small lead: on the k-points of the final runs in r²SCAN, the opposed order at +11.0 meV per Cr has a gap about 0.8 eV wider than this one's. The list leaves out further states, from +48 up.", "Band gap (r²SCAN): 0.43 eV, from the top of the valence bands at a point near k = (0.22, 0.22, 0) in the majority spin to the bottom of the conduction bands at Γ in the other. At their nearest, the two edges' k-points lie 0.19 Å⁻¹ apart. The least direct gap within one spin is 0.51 eV, at Γ. Here k is in the reciprocal axes of the conventional cell."]}, "run_times": {"this_calculation": ["VASP, r²SCAN single point, 6 runs (14 atoms): from 1.9 min (3×3×3 k-mesh, light settings) to 7.6 min (4×4×4 k-mesh, spin-polarised) on 4 vCPUs (AMD EPYC), summing to 24 min.", "VASP, r²SCAN single point, 4 runs (28 atoms, 32 k-points, spin-polarised): from 9.9 min to 16 min (both of those: light settings) on 16 vCPUs, summing to 51 min.", "The learned potential PET-OMat, finite-difference Hessian to precondition DFT's relaxation, 2 runs: 9 s (14 atoms) and 11 s (28 atoms) on 4 vCPUs (AMD EPYC).", "VASP, r²SCAN relaxation, 2 runs (spin-polarised): 5.0 min (14 atoms, 4×4×4 k-mesh, 2 steps) and 32 min (28 atoms, 16 k-points, 5 steps) on 16 vCPUs (AMD EPYC).", "VASP, r²SCAN single point with band energies (14 atoms, 4×4×4 k-mesh, bands at 43 k-points, spin-polarised): 7.1 min on 16 vCPUs (AMD EPYC).", "Together these used 27 vCPU-hours."]}}